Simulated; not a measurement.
{"formula": "CoSi2", "space_group": "Cmce", "property": "surface energy and work function", "of": {"face": "(1 0 0)", "terminations": ["2 Si, with Co at 1.23 Å beneath it as cut", "Co, with 2 Si at 1.36 Å beneath it as cut"]}, "method": {"name": "r²SCAN on a slab", "program": "our DFT code", "known_error": "In our r²SCAN tests, work functions were 0.2 eV too low on average and up to 0.7 (37 faces of 16 crystals), and five elements' mean surface energies within 21% of measurement; compounds' are untested."}, "notes": ["The slab has no spin, so any moment that Co would take up at the face is left out.", "The surface stress is rough: in our test on one face of a metal, it went from 0.8 to 1.9 N/m with the mesh and the thickness.", "The cut breaks 28.2 Co–Si (2.35 Å), 14.1 Si–Si (2.67 Å) and 7.0 Co–Co (2.45 Å) bonds per nm², for the two new faces together.", "The slab's two sides differ, so its energy and stress are their means, and any pair of numbers is in the order of the terminations.", "The slab is bare and stoichiometric. A learned potential (PET-OMat) chose its cut and starting positions, from which r²SCAN relaxed it, with its middle held. A reconstruction may have been missed, and no other thickness was tried.", "The remaining notes are on the crystal's structure and ground state.", "r²SCAN puts the magnetic metals Cr, Fe and Co too low in energy beside many of their compounds, so one that has been made can seem unstable, most of all where that element is among its competing phases."], "structure": {"cell": {"a": 10.325, "b": 5.329, "c": 5.329}, "sites": [["Co", "8d", 0.1187, 0, 0], ["Si", "8e", 0.25, 0.2459, 0.25], ["Si", "8f", 0, 0.1594, 0.3405]], "relaxed_in": "r²SCAN", "starting_structure": "a calculated one from the Alexandria database", "slab": {"atoms": 24, "thickness_A": 10.3, "surface_cell": {"a": 5.33, "b": 5.33, "gamma": 90.0}}}, "values": {"mean_surface_energy_J_per_m2": 2.39, "work_function_eV": [4.64, 3.93], "mean_tensile_surface_stress_averaged_over_directions_N_per_m": 1.8, "outer_atoms_move_out_from_slab_middle_A": [{"Si": 0.03}, {"Co": -0.09}]}, "measured": ["Measured on CoSi2 (Fm-3m): work function 4.77 eV (photoemission in ultrahigh vacuum).", "Measured on CoSi2 (Fm-3m): work function 4.4 eV.", "Measured on CoSi2 (Fm-3m): work function 4.62 eV (polycrystal).", "Measured on CoSi2 (Fm-3m): work function 4.4 eV (approximate mid-value of reported values)."], "ground_state": {"method": "r²SCAN", "program": "our DFT code", "energy_above_hull_meV_per_atom": 61, "magnetic_order": "none"}, "repeats": [{"of": "a slab", "report": ["VASP repeated this slab, with its atoms where our DFT code left them. Its figures, with our DFT code's in brackets, are: surface energy 2.4 J/m² (2.39 J/m²); surface stress 1.7 N/m (1.8 N/m); work function 4.65 and 3.93 eV (4.64 and 3.93 eV).", "Its runs were for 2 slabs together."]}], "notes_on_the_results": {"notes": ["Another cut of this face gives 2.37 J/m².", "The remaining notes are on the crystal's structure and ground state.", "The crystal lies 61 meV per atom above another structure of this formula, a measured one (COD 1008148) in space group Fm-3m."]}, "run_times": {"this_property": ["The learned potential PET-OMat, first guess at the structure, which DFT may not use (12 atoms): 13 s on 4 vCPUs (AMD EPYC).", "The learned potential PET-OMat, screening and relaxations of candidate slabs, 4 runs (at most 112 atoms): from 50 s (1 face) to 6.9 min (14 faces) on 16 vCPUs (AMD EPYC), summing to 10 min.", "Our DFT code, r²SCAN relaxation in a fixed cell, 6 runs (cell with vacuum): from 24 s (24 atoms, 49 k-points, 5 steps) to 73 s (48 atoms, 28 k-points, 5 steps) on 16 vCPUs (AMD EPYC), summing to 4.5 min.", "Our DFT code, r²SCAN single point, 11 runs: from 13 s (12 atoms, 1,573 k-points) to 64 s (48 atoms, 66 k-points, cell with vacuum) on 16 vCPUs (AMD EPYC), summing to 6.4 min.", "Together these used 5.7 vCPU-hours.", "These runs were for 6 cuts of its faces together."]}}